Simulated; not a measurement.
{"formula": "Ba2Bi4Sb", "space_group": "I4/mmm", "property": "Bader charges", "method": {"name": "r²SCAN+rVV10, with Bader's analysis of the density", "program": "our DFT code", "known_error": "In our tests on over 100 crystals, our DFT code's and VASP's mean charges of an element differed by 0.01 e in the median, and by about 0.3 e at most, in perchlorates, where our DFT code's match a calculation with all the electrons."}, "notes": ["A Bader charge is not an oxidation state: in a salt it's usually smaller, and in an alloy it also counts how the atoms share the space.", "Our own script averages the atoms' charges, and gives any maximum of the density on a bond between two like atoms of a non-metal or metalloid to those atoms.", "Electrons between the atoms, as in an electride, count as an atom's unless the density has a maximum there.", "The values leave out spin–orbit coupling."], "structure": {"cell": {"a": 6.864, "c": 10.808}, "sites": [["Ba", "4c", 0, 0.5, 0], ["Bi", "8f", 0.25, 0.25, 0.25], ["Sb", "2a", 0, 0, 0]], "relaxed_in": "r²SCAN+rVV10", "starting_structure": "a calculated one from the Alexandria database"}, "values": {"mean_charges_e": {"Ba": 1.22, "Bi": -0.46, "Sb": -0.6}, "mean_basin_volumes_Å3": {"Ba": 28.6, "Bi": 40.6, "Sb": 34.9}}, "ground_state": {"method": "r²SCAN+rVV10", "program": "our DFT code", "energy_above_hull_meV_per_atom": 140, "magnetic_order": "none"}, "run_times": {"this_property": ["Our DFT code, r²SCAN+rVV10 single point with Bader charges (7 atoms, 7×7×7 k-mesh): 24 s on 4 vCPUs (AMD EPYC)."]}}